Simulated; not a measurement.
{"formula": "Ti(SeO3)2", "space_group": "P2_1/c", "property": "elastic stiffness", "method": {"name": "r²SCAN, from the stresses under strains of about 1% with the atoms relaxed, at 0 K", "program": "dft", "known_error": "In our tests of r²SCAN on semiconductors and insulators without moments, the bulk modulus was typically 6% from the measured one (167 crystals), and the shear modulus 4%, mostly too high (57)."}, "notes": ["The constants are the independent ones, in Voigt's notation, with x along a and y in the plane of a and b.", "The first three moduli are a polycrystal's, as Hill's means of Reuss's and Voigt's bounds, and they give the sound speeds and the Debye temperature. The hydrostatic bulk modulus is a single crystal's, in the limit of zero pressure. The minimum conductivity is Cahill's estimate of what vibrations alone would carry in the same solid fully disordered, at high temperature, and isn't the crystal's.", "An elastically stable crystal can still have unstable vibrations.", "The remaining notes are on the crystal's structure and ground state.", "The gap in r²SCAN is typically 20 to 30% too narrow, by our tests."], "caution": "Some of these results are doubtful; see the notes after them.", "structure": {"cell": {"a": 4.772, "b": 8.333, "c": 6.846, "beta": 110.92}, "sites": [["Ti", "2a", 0, 0, 0], ["Se", "4e", 0.3655, 0.1419, 0.6786], ["O", "4e", 0.1003, 0.053, 0.7526], ["O", "4e", 0.26, 0.1615, 0.1715], ["O", "4e", 0.3342, 0.6538, 0.5931]], "relaxed_in": "r²SCAN", "starting_structure": "a measured one from the Crystallography Open Database"}, "values": {"bulk_modulus_GPa": 47.7, "shear_modulus_GPa": 26.2, "young_modulus_GPa": 66.4, "poisson_ratio": 0.27, "elastically_stable": true, "elastic_constants_GPa": {"C11": 109, "C12": 40.8, "C13": 26.1, "C22": 118, "C23": 50.5, "C33": 58.5, "C44": 52.1, "C55": 30.5, "C66": 30.9, "C15": 27.1, "C25": 32.1, "C35": 12.6, "C46": 30.4}, "density_g_per_cm3": 3.94, "hydrostatic_bulk_modulus_GPa": 37.6, "bulk_modulus_bounds_GPa": [37.6, 57.8], "shear_modulus_bounds_GPa": [18.5, 33.9], "universal_anisotropy_index": 4.7, "bulk_over_shear_modulus": 1.82, "young_moduli_along_x_y_z_GPa": [80.4, 58.0, 35.7], "linear_compressibilities_along_x_y_z_per_TPa": [8.84, 4.91, 12.9], "longitudinal_sound_speed_km_per_s": 4.58, "transverse_sound_speed_km_per_s": 2.58, "mean_sound_speed_km_per_s": 2.87, "debye_temperature_K": 353, "minimum_lattice_thermal_conductivity_W_per_m_K": 0.93}, "ground_state": {"method": "r²SCAN", "program": "dft", "energy_above_hull_meV_per_atom": 0, "magnetic_order": "none"}, "notes_on_the_results": {"notes": ["The crystal is so anisotropic that its polycrystal's moduli are only a rough guide."]}, "run_times": {"this_property": ["r²SCAN relaxation in a fixed cell for the elastic constants, 9 runs (18 atoms, 90 k-points): from 11 s (2 steps) to 27 s (7 steps) on 16 vCPUs (AMD EPYC), summing to 2.8 min."]}}